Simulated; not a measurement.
{"series": "Core levels after adsorption of TaCl5 on monoclinic ZrO₂(-111)", "what_changes": "how the surface is ended", "about": "These values are gathered from the members' own records, and the series may have further members that aren't given here. A pair of members is compared in the methods that have both. The methods disagree on it if two put it in opposite orders, each by more than any stated margin, and it's otherwise too close to tell if one is within that margin. Signs are counted likewise. A percentage is null where the mean size is within the margin. Agreement between methods doesn't show that they're right.", "quantities": [{"quantity": "Ta 4f7/2 binding energy from the clean face's vacuum level, in eV", "methods_and_checks": ["Plane-wave PAW DFT in VASP 6.6.1, as the difference of total energies with and without a core hole, corrected on a surface for the hole's periodic images. Each functional takes the same structure, which r²SCAN+rVV10 in our DFT code relaxed, mostly from a learned potential's proposal. Each element's binding energies are tied to one measured line, so the functionals' agreement on their size shows little, and it's their changes between members that test them. The runs have a frozen core, and on our test molecules r²SCAN's 2p shifts of Al, Si, P and S were on average 6 to 7% larger than all-electron PySCF's, by up to 0.6 eV, and some metals' were off by as large a share or more. A small shift whose initial- and final-state parts nearly cancel can be off by a larger one. A member with unlike atoms of an element gives the sort that its note names. Unless the quantity names an element, that atom can be of another element from one member to the next, as the one that binds comes first. Outside metals each face has its own zero, its vacuum level, so a change of binding energy between faces includes that of their potentials, and spectra wouldn't show it as it stands. Members can differ in their site and coverage, and their own records have the known errors."], "members": [{"member": "bare monoclinic ZrO₂(-111)", "note": "4f7/2 of Ta in TaCl5, bonded to 5 Cl, and to O of the surface; its sort is unchecked against measurements", "r²SCAN": 31.94, "HSE06": 32.03, "PBEsol": 31.31}, {"member": "hydroxylated monoclinic ZrO₂(-111), with 4.5 bridging OH per nm²", "note": "4f7/2 of Ta in TaCl5, bonded to 5 Cl, and to O of the surface; its sort is unchecked against measurements", "r²SCAN": 31.27, "HSE06": 31.33, "PBEsol": 30.65}], "agreement": {"margin": 0.1, "all methods": {"on_each_member's_sign": {"agree": 2, "disagree": 0}, "on_each_pair's_order": {"agree": 1, "disagree": 0}}, "HSE06 against r²SCAN": {"on_each_member's_sign": {"agree": 2, "disagree": 0}, "on_each_pair's_order": {"agree": 1, "disagree": 0}, "mean_difference": 0.075, "mean_absolute_difference_as_percent_of_the_mean_size": 0.2, "mean_absolute_difference_in_changes_between_members_as_percent_of_their_mean_size": 4.5}, "PBEsol against r²SCAN": {"on_each_member's_sign": {"agree": 2, "disagree": 0}, "on_each_pair's_order": {"agree": 1, "disagree": 0}, "mean_difference": -0.625, "mean_absolute_difference_as_percent_of_the_mean_size": 2.0, "mean_absolute_difference_in_changes_between_members_as_percent_of_their_mean_size": 1.5}}}, {"quantity": "shift from free TaCl5's Ta bonded to 5 Cl, in eV", "methods_and_checks": ["Plane-wave PAW DFT in VASP 6.6.1, as the difference of total energies with and without a core hole, corrected on a surface for the hole's periodic images. Each functional takes the same structure, which r²SCAN+rVV10 in our DFT code relaxed, mostly from a learned potential's proposal. Each element's binding energies are tied to one measured line, so the functionals' agreement on their size shows little, and it's their changes between members that test them. The runs have a frozen core, and on our test molecules r²SCAN's 2p shifts of Al, Si, P and S were on average 6 to 7% larger than all-electron PySCF's, by up to 0.6 eV, and some metals' were off by as large a share or more. A small shift whose initial- and final-state parts nearly cancel can be off by a larger one. A member with unlike atoms of an element gives the sort that its note names. Unless the quantity names an element, that atom can be of another element from one member to the next, as the one that binds comes first. Outside metals each face has its own zero, its vacuum level, so a change of binding energy between faces includes that of their potentials, and spectra wouldn't show it as it stands. Members can differ in their site and coverage, and their own records have the known errors."], "members": [{"member": "bare monoclinic ZrO₂(-111)", "note": "4f7/2 of Ta in TaCl5, bonded to 5 Cl, and to O of the surface; counted from free TaCl5's Ta bonded to 5 Cl; its sort is unchecked against measurements", "r²SCAN": -1.91, "HSE06": -1.82, "PBEsol": -1.94}, {"member": "hydroxylated monoclinic ZrO₂(-111), with 4.5 bridging OH per nm²", "note": "4f7/2 of Ta in TaCl5, bonded to 5 Cl, and to O of the surface; counted from free TaCl5's Ta bonded to 5 Cl; its sort is unchecked against measurements", "r²SCAN": -2.57, "HSE06": -2.52, "PBEsol": -2.6}], "agreement": {"margin": 0.1, "all methods": {"on_each_member's_sign": {"agree": 2, "disagree": 0}, "on_each_pair's_order": {"agree": 1, "disagree": 0}}, "HSE06 against r²SCAN": {"on_each_member's_sign": {"agree": 2, "disagree": 0}, "on_each_pair's_order": {"agree": 1, "disagree": 0}, "mean_difference": 0.07, "mean_absolute_difference_as_percent_of_the_mean_size": 3.1, "mean_absolute_difference_in_changes_between_members_as_percent_of_their_mean_size": 6.1}, "PBEsol against r²SCAN": {"on_each_member's_sign": {"agree": 2, "disagree": 0}, "on_each_pair's_order": {"agree": 1, "disagree": 0}, "mean_difference": -0.03, "mean_absolute_difference_as_percent_of_the_mean_size": 1.3, "mean_absolute_difference_in_changes_between_members_as_percent_of_their_mean_size": 0.0}}}, {"quantity": "Cl 2p3/2 binding energy from the clean face's vacuum level, in eV", "methods_and_checks": ["Plane-wave PAW DFT in VASP 6.6.1, as the difference of total energies with and without a core hole, corrected on a surface for the hole's periodic images. Each functional takes the same structure, which r²SCAN+rVV10 in our DFT code relaxed, mostly from a learned potential's proposal. Each element's binding energies are tied to one measured line, so the functionals' agreement on their size shows little, and it's their changes between members that test them. The runs have a frozen core, and on our test molecules r²SCAN's 2p shifts of Al, Si, P and S were on average 6 to 7% larger than all-electron PySCF's, by up to 0.6 eV, and some metals' were off by as large a share or more. A small shift whose initial- and final-state parts nearly cancel can be off by a larger one. A member with unlike atoms of an element gives the sort that its note names. Unless the quantity names an element, that atom can be of another element from one member to the next, as the one that binds comes first. Outside metals each face has its own zero, its vacuum level, so a change of binding energy between faces includes that of their potentials, and spectra wouldn't show it as it stands. Members can differ in their site and coverage, and their own records have the known errors."], "members": [{"member": "bare monoclinic ZrO₂(-111)", "note": "2p3/2 of Cl in TaCl5, bonded to Ta, and to Zr of the surface; its sort is unchecked against measurements", "r²SCAN": 203.86, "HSE06": 203.91, "PBEsol": 203.88}, {"member": "hydroxylated monoclinic ZrO₂(-111), with 4.5 bridging OH per nm²", "note": "2p3/2 of Cl in TaCl5, bonded to Ta, and to Zr of the surface; its sort is unchecked against measurements", "r²SCAN": 203.41, "HSE06": 203.45, "PBEsol": 203.43}], "agreement": {"margin": 0.1, "all methods": {"on_each_member's_sign": {"agree": 2, "disagree": 0}, "on_each_pair's_order": {"agree": 1, "disagree": 0}}, "HSE06 against r²SCAN": {"on_each_member's_sign": {"agree": 2, "disagree": 0}, "on_each_pair's_order": {"agree": 1, "disagree": 0}, "mean_difference": 0.045, "mean_absolute_difference_as_percent_of_the_mean_size": 0.0, "mean_absolute_difference_in_changes_between_members_as_percent_of_their_mean_size": 2.2}, "PBEsol against r²SCAN": {"on_each_member's_sign": {"agree": 2, "disagree": 0}, "on_each_pair's_order": {"agree": 1, "disagree": 0}, "mean_difference": 0.02, "mean_absolute_difference_as_percent_of_the_mean_size": 0.0, "mean_absolute_difference_in_changes_between_members_as_percent_of_their_mean_size": 0.0}}}, {"quantity": "shift from free TaCl5's Cl bonded to Ta, in eV", "methods_and_checks": ["Plane-wave PAW DFT in VASP 6.6.1, as the difference of total energies with and without a core hole, corrected on a surface for the hole's periodic images. Each functional takes the same structure, which r²SCAN+rVV10 in our DFT code relaxed, mostly from a learned potential's proposal. Each element's binding energies are tied to one measured line, so the functionals' agreement on their size shows little, and it's their changes between members that test them. The runs have a frozen core, and on our test molecules r²SCAN's 2p shifts of Al, Si, P and S were on average 6 to 7% larger than all-electron PySCF's, by up to 0.6 eV, and some metals' were off by as large a share or more. A small shift whose initial- and final-state parts nearly cancel can be off by a larger one. A member with unlike atoms of an element gives the sort that its note names. Unless the quantity names an element, that atom can be of another element from one member to the next, as the one that binds comes first. Outside metals each face has its own zero, its vacuum level, so a change of binding energy between faces includes that of their potentials, and spectra wouldn't show it as it stands. Members can differ in their site and coverage, and their own records have the known errors."], "members": [{"member": "bare monoclinic ZrO₂(-111)", "note": "2p3/2 of Cl in TaCl5, bonded to Ta, and to Zr of the surface; counted from free TaCl5's Cl bonded to Ta (the mean of 5 such atoms, at 205.97 eV in r²SCAN, which lie from 205.54 to 206.26); its sort is unchecked against measurements", "r²SCAN": -2.11, "HSE06": -2.09, "PBEsol": -2.09}, {"member": "hydroxylated monoclinic ZrO₂(-111), with 4.5 bridging OH per nm²", "note": "2p3/2 of Cl in TaCl5, bonded to Ta, and to Zr of the surface; counted from free TaCl5's Cl bonded to Ta (the mean of 5 such atoms, at 205.97 eV in r²SCAN, which lie from 205.54 to 206.26); its sort is unchecked against measurements", "r²SCAN": -2.56, "HSE06": -2.55, "PBEsol": -2.53}], "agreement": {"margin": 0.1, "all methods": {"on_each_member's_sign": {"agree": 2, "disagree": 0}, "on_each_pair's_order": {"agree": 1, "disagree": 0}}, "HSE06 against r²SCAN": {"on_each_member's_sign": {"agree": 2, "disagree": 0}, "on_each_pair's_order": {"agree": 1, "disagree": 0}, "mean_difference": 0.015, "mean_absolute_difference_as_percent_of_the_mean_size": 0.6, "mean_absolute_difference_in_changes_between_members_as_percent_of_their_mean_size": 2.2}, "PBEsol against r²SCAN": {"on_each_member's_sign": {"agree": 2, "disagree": 0}, "on_each_pair's_order": {"agree": 1, "disagree": 0}, "mean_difference": 0.025, "mean_absolute_difference_as_percent_of_the_mean_size": 1.1, "mean_absolute_difference_in_changes_between_members_as_percent_of_their_mean_size": 2.2}}}, {"quantity": "shift from the substrate's own line, of a surface atom that the species has changed, in eV", "methods_and_checks": ["Plane-wave PAW DFT in VASP 6.6.1, as the difference of total energies with and without a core hole, corrected on a surface for the hole's periodic images. Each functional takes the same structure, which r²SCAN+rVV10 in our DFT code relaxed, mostly from a learned potential's proposal. Each element's binding energies are tied to one measured line, so the functionals' agreement on their size shows little, and it's their changes between members that test them. The runs have a frozen core, and on our test molecules r²SCAN's 2p shifts of Al, Si, P and S were on average 6 to 7% larger than all-electron PySCF's, by up to 0.6 eV, and some metals' were off by as large a share or more. A small shift whose initial- and final-state parts nearly cancel can be off by a larger one. A member with unlike atoms of an element gives the sort that its note names. Unless the quantity names an element, that atom can be of another element from one member to the next, as the one that binds comes first. Outside metals each face has its own zero, its vacuum level, so a change of binding energy between faces includes that of their potentials, and spectra wouldn't show it as it stands. Members can differ in their site and coverage, and their own records have the known errors."], "members": [{"member": "bare monoclinic ZrO₂(-111)", "note": "3d5/2 of surface Zr bonded to 6 O, and to Cl of the species; its sort is unchecked against measurements", "r²SCAN": 0.08, "HSE06": 0.1, "PBEsol": 0.05}, {"member": "hydroxylated monoclinic ZrO₂(-111), with 4.5 bridging OH per nm²", "note": "3d5/2 of surface Zr bonded to 6 O, and to Cl of the species; its sort is unchecked against measurements", "r²SCAN": 0.5, "HSE06": 0.55, "PBEsol": 0.43}], "agreement": {"margin": 0.1, "all methods": {"on_each_member's_sign": {"agree": 1, "disagree": 0, "too_close_to_tell": 1}, "on_each_pair's_order": {"agree": 1, "disagree": 0}}, "HSE06 against r²SCAN": {"on_each_member's_sign": {"agree": 1, "disagree": 0, "too_close_to_tell": 1}, "on_each_pair's_order": {"agree": 1, "disagree": 0}, "mean_difference": 0.035, "mean_absolute_difference_as_percent_of_the_mean_size": 12.1, "mean_absolute_difference_in_changes_between_members_as_percent_of_their_mean_size": 7.1}, "PBEsol against r²SCAN": {"on_each_member's_sign": {"agree": 1, "disagree": 0, "too_close_to_tell": 1}, "on_each_pair's_order": {"agree": 1, "disagree": 0}, "mean_difference": -0.05, "mean_absolute_difference_as_percent_of_the_mean_size": 17.2, "mean_absolute_difference_in_changes_between_members_as_percent_of_their_mean_size": 9.5}}}]}